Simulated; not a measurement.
{"material": "amorphous Si₀.₆Ca₀.₄O₁.₁₆N₀.₂₉ on SiGe", "family": "amorphous insulators on silicon, germanium and other cubic channels", "design": {"channel": "SiGe", "host": "Si", "guest": "Ca", "share": 0.4, "nitrogen": 0.2}, "what": "one periodic stack of amorphous Si₀.₆Ca₀.₄O₁.₁₆N₀.₂₉ and SiGe(001), with two interfaces", "formula": "Ca22Ge44N18O77Si77", "method": "A stack is periodic, with two abrupt interfaces on SiGe(001), and has no native oxide, interlayer, hydrogen or fixed charge. The insulator has just enough extra anions to take the electrons of the faces' cut bonds. The channel is an unstrained, ordered cell of eight atoms, and not a random alloy. The insulator was melted and quenched between the faces by the learned potential PET-MAD, with every mass set to 25 u, under restraints that keep the channel whole, its back bonds free of anions, the anions apart and the film unpolarised. Then r²SCAN relaxed it for up to about eight steps at one k-point, with the channel's inner planes held, and lined up the two sides by the potentials at their atoms. The insulator's edges are medians over 6 cells of the glass alone, which PET-MAD quenched and r²SCAN relaxed. They are from PBE0 with 1/ε∞ of exact exchange, in one snapshot of PET-MAD's zero-point and 300 K vibrations. The channel's edges are HSE06's at r²SCAN's lattice, with the valence edge raised as spin–orbit coupling raises r²SCAN's. The code is our DFT code, but for the channel's lattice and spin–orbit shift and the glass's ε∞, which are VASP's.", "check_against_measurements": {"summary": "This method failed its check, against internal photoemission from one group on 12 channels and photoemission from seven groups on silicon. Between channels, a change in the insulator's conduction edge over the channel's valence edge was 0.68 eV off (root mean square), where 0.5 was allowed and predicting no change gives 0.70. A change of insulator was 0.69 eV off for electrons, against 0.64, and 0.87 for holes, against 0.92. Without silica, both were about twice as far off as predicting no change. Against internal photoemission, the conduction edges of insulators other than silica lay 0.5 eV too low on silicon, on average, and 0.5 eV too high on germanium. Barriers for holes were 0.7 eV too high on average, and Al₂O₃'s and HfO₂'s on silicon 0.9 to 2.3 eV too high. Nine of the alloy channels weren't compared, SiGe among them. The channel's gap, which the barrier for electrons subtracts, is unchecked, as are the density, the permittivity and the bonds.", "properties": {}}, "caveats": ["The potential feels no long-range field, and it sets where the ions near the interface end up, and so the interface's dipole. Melting eight pairs again in r²SCAN moved their mean barriers by up to 0.7 eV, and the standard errors leave that out.", "A stack has a gap if r²SCAN gives it over 0.3 eV at its one k-point. The others are averaged in, and the mean is unsound if they are the majority.", "By our own rule, a cell is partly crystallised if its cations' strongest Bragg peak is over half a perfect crystal's. Glassy ones have 0.15 to 0.4 of it, and some lie between.", "The hybrid's gaps of these glasses can miss those of real films by about 2 eV either way. Silica's is 9.9 eV against a measured 8.9 (Afanas'ev and Stesmans, 2000)."], "this_stack": {"electron_barrier_ev": 2.017, "hole_barrier_ev": 3.481, "r2scan_gap_at_one_k_point_ev": 0.498}, "mean_of_all_stacks": {"electron_barrier_ev": null, "hole_barrier_ev": null, "percent_with_a_gap": 30.0}, "partly_crystallised": false, "strongest_bragg_peak_of_the_cations": 0.166, "mean_atom_of_the_channel_faces": {"bonds_to_insulator_anions": 2.0, "bonds_to_insulator_cations": 0.125, "bonds_along_the_face": 0.0, "share_with_under_four_bonds": 0.125}, "largest_force_left_ev_angstrom": 0.104, "quench_ps": 13.8, "structure_from_learned_potential": {"lattice_angstrom": [[11.106, 0.0, 0.0], [0.0, 11.106, 0.0], [0.0, 0.0, 33.311]], "sites_fractional": [["Si", 0.0759, 0.0099, 0.4228], ["Ge", 0.2558, 0.2637, 0.4163], ["Si", 0.0141, 0.4458, 0.4326], ["Ge", 0.1949, 0.6809, 0.4165], ["Si", 0.4827, 0.9843, 0.4199], ["Ge", 0.7634, 0.2886, 0.4131], ["Si", 0.5141, 0.5104, 0.4202], ["Ge", 0.7151, 0.7295, 0.4116], ["Si", 0.1117, 0.3656, 0.3742], ["Ge", 0.386, 0.1305, 0.3762], ["Si", 0.1245, 0.8596, 0.3747], ["Ge", 0.3691, 0.6049, 0.3766], ["Si", 0.6198, 0.3884, 0.3712], ["Ge", 0.8835, 0.1127, 0.3843], ["Si", 0.6002, 0.8711, 0.373], ["Ge", 0.8859, 0.6119, 0.3799], ["Si", 0.9936, 0.2375, 0.3347], ["Ge", 0.2512, 0.999, 0.335], ["Si", 0.9939, 0.7458, 0.3342], ["Ge", 0.2379, 0.4923, 0.3332], ["Si", 0.5064, 0.251, 0.333], ["Ge", 0.7447, 0.9986, 0.3371], ["Si", 0.4882, 0.7404, 0.3331], ["Ge", 0.7515, 0.5095, 0.3325], ["Si", 0.1223, 0.125, 0.2917], ["Ge", 0.3778, 0.375, 0.2917], ["Si", 0.1223, 0.625, 0.2917], ["Ge", 0.3778, 0.875, 0.2917], ["Si", 0.6223, 0.125, 0.2917], ["Ge", 0.8778, 0.375, 0.2917], ["Si", 0.6223, 0.625, 0.2917], ["Ge", 0.8778, 0.875, 0.2917], ["Si", 0.0027, 0.0, 0.2501], ["Ge", 0.2472, 0.25, 0.2501], ["Si", 0.0027, 0.5, 0.2501], ["Ge", 0.2472, 0.75, 0.2501], ["Si", 0.5027, 0.0, 0.2501], ["Ge", 0.7472, 0.25, 0.2501], ["Si", 0.5027, 0.5, 0.2501], ["Ge", 0.7472, 0.75, 0.2501], ["Si", 0.1223, 0.375, 0.2084], ["Ge", 0.3778, 0.125, 0.2084], ["Si", 0.1223, 0.875, 0.2084], ["Ge", 0.3778, 0.625, 0.2084], ["Si", 0.6223, 0.375, 0.2084], ["Ge", 0.8778, 0.125, 0.2084], ["Si", 0.6223, 0.875, 0.2084], ["Ge", 0.8778, 0.625, 0.2084], ["Si", 0.0027, 0.25, 0.1667], ["Ge", 0.2472, 0.0, 0.1667], ["Si", 0.0027, 0.75, 0.1667], ["Ge", 0.2472, 0.5, 0.1667], ["Si", 0.5027, 0.25, 0.1667], ["Ge", 0.7472, 0.0, 0.1667], ["Si", 0.5027, 0.75, 0.1667], ["Ge", 0.7472, 0.5, 0.1667], ["Si", 0.1223, 0.125, 0.125], ["Ge", 0.3778, 0.375, 0.125], ["Si", 0.1223, 0.625, 0.125], ["Ge", 0.3778, 0.875, 0.125], ["Si", 0.6223, 0.125, 0.125], ["Ge", 0.8778, 0.375, 0.125], ["Si", 0.6223, 0.625, 0.125], ["Ge", 0.8778, 0.875, 0.125], ["Si", 0.0051, 0.0015, 0.0819], ["Ge", 0.2433, 0.253, 0.0824], ["Si", 0.0079, 0.5015, 0.0832], ["Ge", 0.247, 0.7477, 0.0822], ["Si", 0.5061, 0.0024, 0.0839], ["Ge", 0.7515, 0.2467, 0.081], ["Si", 0.5066, 0.5029, 0.0826], ["Ge", 0.7508, 0.7443, 0.0826], ["Si", 0.1281, 0.3884, 0.0384], ["Ge", 0.3845, 0.134, 0.0447], ["Si", 0.1202, 0.8712, 0.0401], ["Ge", 0.3903, 0.6364, 0.0408], ["Si", 0.6287, 0.3797, 0.0409], ["Ge", 0.8996, 0.1375, 0.0368], ["Si", 0.6269, 0.875, 0.0427], ["Ge", 0.8933, 0.6287, 0.0412], ["Si", 0.0001, 0.2912, 0.9912], ["Ge", 0.2783, 0.979, 0.0068], ["Si", 0.9912, 0.7645, 0.9944], ["Ge", 0.2844, 0.4964, 0.9974], ["Si", 0.4808, 0.281, 0.0013], ["Ge", 0.7806, 0.9776, 0.0044], ["Si", 0.485, 0.7849, 0.9985], ["Ge", 0.7907, 0.4777, 0.0015], ["O", 0.0887, 0.5439, 0.8911], ["Si", 0.5484, 0.4169, 0.6729], ["Si", 0.5025, 0.6193, 0.7269], ["O", 0.8954, 0.9496, 0.8973], ["Ca", 0.7156, 0.2501, 0.9362], ["O", 0.6797, 0.0653, 0.6479], ["N", 0.4104, 0.8201, 0.5839], ["N", 0.8858, 0.8655, 0.9773], ["O", 0.1569, 0.2666, 0.6155], ["O", 0.3209, 0.642, 0.6209], ["O", 0.9032, 0.7961, 0.8243], ["O", 0.6136, 0.6146, 0.4275], ["Ca", 0.7653, 0.3874, 0.7289], ["O", 0.8432, 0.8075, 0.7175], ["O", 0.5793, 0.2255, 0.6006], ["O", 0.7955, 0.4709, 0.8733], ["O", 0.1456, 0.1762, 0.5456], ["O", 0.7198, 0.8064, 0.459], ["Si", 0.6545, 0.9091, 0.4849], ["N", 0.3881, 0.3826, 0.9805], ["Si", 0.6622, 0.663, 0.9347], ["O", 0.6863, 0.9222, 0.8376], ["Si", 0.9005, 0.9386, 0.7298], ["O", 0.1734, 0.0763, 0.8117], ["O", 0.0998, 0.4749, 0.7711], ["N", 0.8321, 0.9808, 0.7741], ["Ca", 0.7915, 0.3752, 0.6029], ["Ca", 0.3236, 0.1964, 0.8323], ["N", 0.0377, 0.9417, 0.7091], ["Si", 0.7504, 0.711, 0.7379], ["Si", 0.0638, 0.1804, 0.8168], ["Si", 0.2158, 0.2787, 0.5718], ["N", 0.9548, 0.5163, 0.6147], ["N", 0.4455, 0.6305, 0.7744], ["O", 0.9656, 0.7456, 0.58], ["O", 0.5464, 0.1999, 0.9671], ["O", 0.5869, 0.3561, 0.8941], ["Ca", 0.3859, 0.314, 0.7327], ["O", 0.8965, 0.9643, 0.6415], ["Ca", 0.9646, 0.3857, 0.9001], ["O", 0.7718, 0.9643, 0.5096], ["O", 0.2462, 0.7645, 0.8042], ["O", 0.0055, 0.7437, 0.6571], ["Ca", 0.1897, 0.4914, 0.8298], ["O", 0.2965, 0.21, 0.9038], ["Si", 0.025, 0.8922, 0.6608], ["O", 0.6495, 0.254, 0.4486], ["N", 0.8815, 0.3695, 0.9721], ["Ca", 0.4467, 0.0485, 0.9395], ["N", 0.6325, 0.6888, 0.7055], ["O", 0.0536, 0.6903, 0.9573], ["O", 0.7101, 0.7678, 0.7813], ["Si", 0.4564, 0.143, 0.5892], ["Ca", 0.8027, 0.6011, 0.8196], ["O", 0.5339, 0.4743, 0.721], ["Si", 0.462, 0.5106, 0.8132], ["Si", 0.4386, 0.903, 0.5428], ["O", 0.4504, 0.218, 0.4918], ["Si", 0.5415, 0.924, 0.8451], ["Ca", 0.3942, 0.4016, 0.9123], ["Si", 0.4472, 0.6747, 0.5938], ["O", 0.5448, 0.7215, 0.9575], ["O", 0.3853, 0.3874, 0.7991], ["O", 0.3604, 0.2392, 0.5706], ["Si", 0.566, 0.1666, 0.6479], ["O", 0.3586, 0.919, 0.4376], ["O", 0.3753, 0.1185, 0.7534], ["O", 0.4155, 0.8785, 0.759], ["O", 0.144, 0.1373, 0.4279], ["N", 0.5791, 0.0226, 0.4593], ["O", 0.2432, 0.07, 0.9623], ["Ca", 0.0319, 0.6044, 0.7225], ["O", 0.5609, 0.8539, 0.5183], ["Si", 0.8126, 0.8937, 0.9328], ["Si", 0.3204, 0.5709, 0.6642], ["O", 0.1173, 0.291, 0.8451], ["Si", 0.3844, 0.7657, 0.7913], ["Si", 0.9513, 0.0843, 0.8882], ["Ca", 0.4555, 0.8837, 0.6521], ["Ca", 0.2691, 0.1274, 0.4973], ["Ca", 0.0348, 0.1133, 0.5998], ["O", 0.7278, 0.2224, 0.7623], ["N", 0.8681, 0.3832, 0.4433], ["O", 0.6725, 0.1697, 0.5198], ["Ca", 0.1669, 0.0961, 0.7401], ["O", 0.4781, 0.041, 0.5551], ["O", 0.7234, 0.0007, 0.9513], ["N", 0.5697, 0.2716, 0.6833], ["N", 0.0231, 0.2245, 0.7712], ["O", 0.7862, 0.7018, 0.6326], ["O", 0.2176, 0.4103, 0.5512], ["O", 0.8778, 0.3824, 0.5334], ["Ca", 0.0767, 0.3888, 0.6579], ["O", 0.1298, 0.9407, 0.4637], ["O", 0.0809, 0.5797, 0.4369], ["O", 0.7438, 0.7737, 0.9166], ["O", 0.8947, 0.1793, 0.4926], ["N", 0.6105, 0.4975, 0.8225], ["O", 0.3802, 0.5494, 0.8535], ["N", 0.4409, 0.0829, 0.6363], ["Ca", 0.1962, 0.8166, 0.5804], ["Ca", 0.4169, 0.4214, 0.5234], ["O", 0.3975, 0.6618, 0.6947], ["Ca", 0.4056, 0.7266, 0.8946], ["O", 0.96, 0.0967, 0.84], ["O", 0.5549, 0.7018, 0.6288], ["O", 0.0926, 0.0739, 0.903], ["Si", 0.8036, 0.1056, 0.523], ["O", 0.4065, 0.4499, 0.6591], ["O", 0.7348, 0.5707, 0.9614], ["Si", 0.7335, 0.0864, 0.7531], ["Si", 0.7906, 0.8706, 0.8075], ["Si", 0.9329, 0.6626, 0.6203], ["N", 0.3045, 0.9143, 0.5181], ["O", 0.2599, 0.5679, 0.9458], ["O", 0.1888, 0.5479, 0.6803], ["Si", 0.1826, 0.1586, 0.9298], ["O", 0.8592, 0.081, 0.5664], ["O", 0.5006, 0.9346, 0.8902], ["O", 0.8811, 0.2071, 0.6439], ["O", 0.45, 0.4634, 0.4588], ["O", 0.1249, 0.9359, 0.6287], ["O", 0.2009, 0.753, 0.8963], ["O", 0.0512, 0.3856, 0.4789], ["O", 0.8256, 0.59, 0.7484], ["O", 0.9664, 0.4012, 0.7144], ["O", 0.0933, 0.2591, 0.9521], ["O", 0.5989, 0.5945, 0.8971], ["N", 0.3878, 0.8857, 0.9806], ["Si", 0.1472, 0.641, 0.9218], ["Si", 0.6486, 0.4682, 0.8705], ["O", 0.1842, 0.3001, 0.7191], ["O", 0.8803, 0.1942, 0.9064], ["O", 0.8173, 0.0563, 0.7081], ["Ca", 0.0374, 0.5013, 0.5488], ["Ca", 0.8103, 0.8813, 0.5793], ["Si", 0.2626, 0.8717, 0.4726], ["Si", 0.8207, 0.0849, 0.6582], ["Si", 0.5803, 0.17, 0.4806], ["Ca", 0.1096, 0.8669, 0.8429], ["O", 0.4834, 0.0331, 0.8166], ["O", 0.4731, 0.8002, 0.8303], ["O", 0.4775, 0.5752, 0.5621], ["O", 0.2412, 0.7297, 0.4655], ["Si", 0.6662, 0.6388, 0.6542], ["N", 0.6661, 0.4879, 0.6513], ["Si", 0.4671, 0.016, 0.7671], ["Si", 0.0681, 0.3485, 0.7468], ["Si", 0.9148, 0.3274, 0.4904], ["O", 0.6012, 0.0216, 0.7467]]}, "structure_after_r2scan": {"lattice_angstrom": [[11.106, 0.0, 0.0], [0.0, 11.106, 0.0], [0.0, 0.0, 33.311]], "sites_fractional": [["Si", 0.0742, 0.0086, 0.4233], ["Ge", 0.2536, 0.2641, 0.4238], ["Si", 0.0203, 0.4445, 0.4326], ["Ge", 0.1964, 0.6844, 0.4144], ["Si", 0.4779, 0.9907, 0.4208], ["Ge", 0.7684, 0.2863, 0.4131], ["Si", 0.5114, 0.5073, 0.4188], ["Ge", 0.7023, 0.7321, 0.4136], ["Si", 0.118, 0.3613, 0.3746], ["Ge", 0.3794, 0.137, 0.3771], ["Si", 0.1261, 0.8627, 0.3747], ["Ge", 0.3686, 0.6052, 0.3761], ["Si", 0.6199, 0.3818, 0.3724], ["Ge", 0.8847, 0.1112, 0.3854], ["Si", 0.5963, 0.8758, 0.373], ["Ge", 0.8715, 0.6306, 0.3772], ["Si", 0.995, 0.2378, 0.3355], ["Ge", 0.2536, 0.0, 0.3352], ["Si", 0.998, 0.7489, 0.3337], ["Ge", 0.2381, 0.4905, 0.333], ["Si", 0.505, 0.2495, 0.333], ["Ge", 0.7458, 0.9994, 0.3373], ["Si", 0.4882, 0.7403, 0.3334], ["Ge", 0.7489, 0.5044, 0.3333], ["Si", 0.1223, 0.125, 0.2917], ["Ge", 0.3778, 0.375, 0.2917], ["Si", 0.1223, 0.625, 0.2917], ["Ge", 0.3778, 0.875, 0.2917], ["Si", 0.6223, 0.125, 0.2917], ["Ge", 0.8778, 0.375, 0.2917], ["Si", 0.6223, 0.625, 0.2917], ["Ge", 0.8778, 0.875, 0.2917], ["Si", 0.0027, 0.0, 0.2501], ["Ge", 0.2472, 0.25, 0.2501], ["Si", 0.0027, 0.5, 0.2501], ["Ge", 0.2472, 0.75, 0.2501], ["Si", 0.5027, 0.0, 0.2501], ["Ge", 0.7472, 0.25, 0.2501], ["Si", 0.5027, 0.5, 0.2501], ["Ge", 0.7472, 0.75, 0.2501], ["Si", 0.1223, 0.375, 0.2084], ["Ge", 0.3778, 0.125, 0.2084], ["Si", 0.1223, 0.875, 0.2084], ["Ge", 0.3778, 0.625, 0.2084], ["Si", 0.6223, 0.375, 0.2084], ["Ge", 0.8778, 0.125, 0.2084], ["Si", 0.6223, 0.875, 0.2084], ["Ge", 0.8778, 0.625, 0.2084], ["Si", 0.0027, 0.25, 0.1667], ["Ge", 0.2472, 0.0, 0.1667], ["Si", 0.0027, 0.75, 0.1667], ["Ge", 0.2472, 0.5, 0.1667], ["Si", 0.5027, 0.25, 0.1667], ["Ge", 0.7472, 0.0, 0.1667], ["Si", 0.5027, 0.75, 0.1667], ["Ge", 0.7472, 0.5, 0.1667], ["Si", 0.1223, 0.125, 0.125], ["Ge", 0.3778, 0.375, 0.125], ["Si", 0.1223, 0.625, 0.125], ["Ge", 0.3778, 0.875, 0.125], ["Si", 0.6223, 0.125, 0.125], ["Ge", 0.8778, 0.375, 0.125], ["Si", 0.6223, 0.625, 0.125], ["Ge", 0.8778, 0.875, 0.125], ["Si", 0.005, 0.0008, 0.0815], ["Ge", 0.2456, 0.251, 0.0825], ["Si", 0.0073, 0.5008, 0.0834], ["Ge", 0.2474, 0.7484, 0.0825], ["Si", 0.5047, 0.002, 0.0842], ["Ge", 0.7524, 0.2453, 0.0817], ["Si", 0.5069, 0.5014, 0.0833], ["Ge", 0.7512, 0.7437, 0.0837], ["Si", 0.1272, 0.3841, 0.0393], ["Ge", 0.386, 0.1325, 0.0431], ["Si", 0.1231, 0.8729, 0.0393], ["Ge", 0.3868, 0.6312, 0.0416], ["Si", 0.6288, 0.3768, 0.0421], ["Ge", 0.8962, 0.135, 0.0361], ["Si", 0.624, 0.8704, 0.0443], ["Ge", 0.8908, 0.6289, 0.0413], ["Si", 0.9991, 0.2882, 0.9928], ["Ge", 0.2807, 0.9793, 0.0042], ["Si", 0.9919, 0.7636, 0.9961], ["Ge", 0.2824, 0.4898, 0.9986], ["Si", 0.4851, 0.2806, 0.0007], ["Ge", 0.7766, 0.9718, 0.0063], ["Si", 0.4842, 0.7772, 0.0006], ["Ge", 0.7895, 0.4745, 0.003], ["O", 0.0829, 0.5407, 0.8926], ["Si", 0.5418, 0.416, 0.6722], ["Si", 0.4937, 0.6181, 0.7261], ["O", 0.8862, 0.9437, 0.8999], ["Ca", 0.7117, 0.2877, 0.9335], ["O", 0.67, 0.059, 0.6485], ["N", 0.4114, 0.8288, 0.5869], ["N", 0.8836, 0.862, 0.9795], ["O", 0.1523, 0.2677, 0.6155], ["O", 0.3162, 0.6438, 0.6197], ["O", 0.9004, 0.7895, 0.8242], ["O", 0.6153, 0.6069, 0.4278], ["Ca", 0.7574, 0.3798, 0.7264], ["O", 0.839, 0.8002, 0.7177], ["O", 0.5789, 0.2261, 0.6003], ["O", 0.78, 0.4606, 0.8741], ["O", 0.1532, 0.1812, 0.5455], ["O", 0.7002, 0.802, 0.4618], ["Si", 0.6504, 0.9163, 0.4861], ["N", 0.3874, 0.3789, 0.9808], ["Si", 0.6562, 0.6501, 0.9354], ["O", 0.6843, 0.9148, 0.8377], ["Si", 0.895, 0.9324, 0.729], ["O", 0.1706, 0.0841, 0.8146], ["O", 0.087, 0.4698, 0.7719], ["N", 0.8276, 0.974, 0.7734], ["Ca", 0.7848, 0.3718, 0.6026], ["Ca", 0.3309, 0.1926, 0.8323], ["N", 0.0315, 0.9387, 0.7083], ["Si", 0.744, 0.7048, 0.7376], ["Si", 0.0536, 0.1792, 0.8192], ["Si", 0.2124, 0.2889, 0.5723], ["N", 0.9451, 0.5097, 0.617], ["N", 0.4342, 0.6304, 0.7733], ["O", 0.9615, 0.7326, 0.5796], ["O", 0.5581, 0.206, 0.9665], ["O", 0.5651, 0.3585, 0.8912], ["Ca", 0.3767, 0.3126, 0.7324], ["O", 0.888, 0.9563, 0.6408], ["Ca", 0.9625, 0.3788, 0.899], ["O", 0.7785, 0.9655, 0.5059], ["O", 0.2406, 0.7728, 0.8046], ["O", 0.0006, 0.7394, 0.6569], ["Ca", 0.1781, 0.4831, 0.8306], ["O", 0.2771, 0.2228, 0.9003], ["Si", 0.0183, 0.8881, 0.6601], ["O", 0.6604, 0.2593, 0.4516], ["N", 0.885, 0.3713, 0.9737], ["Ca", 0.4923, 0.0276, 0.9457], ["N", 0.6252, 0.6871, 0.7055], ["O", 0.0498, 0.6875, 0.9587], ["O", 0.707, 0.7602, 0.7816], ["Si", 0.4479, 0.1545, 0.5895], ["Ca", 0.7993, 0.5889, 0.8182], ["O", 0.524, 0.4728, 0.7203], ["Si", 0.4513, 0.5117, 0.8118], ["Si", 0.4314, 0.9082, 0.5446], ["O", 0.4595, 0.2308, 0.4949], ["Si", 0.5393, 0.9181, 0.8448], ["Ca", 0.3779, 0.4019, 0.9127], ["Si", 0.4444, 0.6809, 0.5939], ["O", 0.5454, 0.7138, 0.9599], ["O", 0.3761, 0.3873, 0.7981], ["O", 0.3602, 0.2616, 0.573], ["Si", 0.5622, 0.1677, 0.6474], ["O", 0.3553, 0.9261, 0.4398], ["O", 0.3725, 0.1183, 0.755], ["O", 0.4115, 0.8783, 0.7584], ["O", 0.1435, 0.1335, 0.4301], ["N", 0.5747, 0.029, 0.4604], ["O", 0.2603, 0.0695, 0.9585], ["Ca", 0.0232, 0.5955, 0.7216], ["O", 0.5642, 0.8728, 0.5235], ["Si", 0.8072, 0.8815, 0.9353], ["Si", 0.3148, 0.5699, 0.6625], ["O", 0.088, 0.2956, 0.8476], ["Si", 0.3777, 0.7666, 0.7907], ["Si", 0.9423, 0.079, 0.8909], ["Ca", 0.4689, 0.8933, 0.6518], ["Ca", 0.2879, 0.1229, 0.5018], ["Ca", 0.0385, 0.1108, 0.5985], ["O", 0.7256, 0.2173, 0.7621], ["N", 0.8742, 0.3852, 0.4418], ["O", 0.6762, 0.1637, 0.5216], ["Ca", 0.1594, 0.0918, 0.743], ["O", 0.4462, 0.0542, 0.5538], ["O", 0.7072, 0.9781, 0.9537], ["N", 0.5675, 0.2716, 0.6833], ["N", 0.0136, 0.2187, 0.7729], ["O", 0.7812, 0.7001, 0.6333], ["O", 0.2065, 0.4221, 0.5534], ["O", 0.8734, 0.3861, 0.5329], ["Ca", 0.0696, 0.3841, 0.6584], ["O", 0.1231, 0.9344, 0.464], ["O", 0.0734, 0.5843, 0.4314], ["O", 0.7483, 0.7555, 0.9198], ["O", 0.8983, 0.1846, 0.4925], ["N", 0.6005, 0.5002, 0.8208], ["O", 0.3697, 0.551, 0.8519], ["N", 0.4343, 0.0905, 0.6357], ["Ca", 0.1964, 0.8059, 0.5824], ["Ca", 0.4066, 0.4317, 0.5213], ["O", 0.39, 0.6594, 0.6936], ["Ca", 0.4, 0.7254, 0.8944], ["O", 0.9555, 0.0874, 0.8424], ["O", 0.5507, 0.7012, 0.6293], ["O", 0.0833, 0.0684, 0.9065], ["Si", 0.81, 0.1046, 0.5217], ["O", 0.4014, 0.449, 0.6572], ["O", 0.7153, 0.5413, 0.9595], ["Si", 0.731, 0.0813, 0.7525], ["Si", 0.7877, 0.8637, 0.8071], ["Si", 0.9258, 0.6565, 0.6213], ["N", 0.2988, 0.9032, 0.5193], ["O", 0.2545, 0.5641, 0.9472], ["O", 0.1839, 0.5438, 0.6789], ["Si", 0.1812, 0.1558, 0.9295], ["O", 0.8668, 0.0727, 0.5645], ["O", 0.4984, 0.9273, 0.8899], ["O", 0.8724, 0.1998, 0.6428], ["O", 0.4429, 0.465, 0.4574], ["O", 0.1165, 0.9314, 0.6275], ["O", 0.196, 0.7494, 0.8976], ["O", 0.052, 0.3955, 0.4803], ["O", 0.8172, 0.5823, 0.7473], ["O", 0.9587, 0.3929, 0.7146], ["O", 0.0918, 0.2507, 0.9548], ["O", 0.5885, 0.5947, 0.8963], ["N", 0.3892, 0.8781, 0.9817], ["Si", 0.1423, 0.6375, 0.9232], ["Si", 0.6331, 0.4682, 0.8687], ["O", 0.1762, 0.2944, 0.721], ["O", 0.8687, 0.1883, 0.9088], ["O", 0.8114, 0.0501, 0.7072], ["Ca", 0.026, 0.5109, 0.5505], ["Ca", 0.8145, 0.8743, 0.5749], ["Si", 0.257, 0.869, 0.4729], ["Si", 0.8131, 0.0771, 0.6571], ["Si", 0.5854, 0.1767, 0.4822], ["Ca", 0.1036, 0.8643, 0.8453], ["O", 0.4838, 0.0288, 0.8165], ["O", 0.469, 0.7967, 0.8294], ["O", 0.4718, 0.5859, 0.5604], ["O", 0.2414, 0.7269, 0.4642], ["Si", 0.661, 0.637, 0.6542], ["N", 0.6604, 0.4865, 0.6515], ["Si", 0.4647, 0.0141, 0.767], ["Si", 0.0581, 0.3416, 0.7479], ["Si", 0.9154, 0.3331, 0.4901], ["O", 0.5974, 0.0187, 0.7458]]}, "definitions": "The barrier for holes is the channel's valence edge less the insulator's, and that for electrons is the insulator's conduction edge less the channel's. By our own rule, the glass's valence edge passes over one filled level for every 20 anions, which in oxides usually puts it 0.2 to 0.7 eV under the highest, and with nitrogen can put it further. Its conduction edge passes over up to as many empty levels that are spread over fewer than ten atoms.", "notes_on_the_results": {"why_null": "Most of this design's stacks have no gap, so charge can cross their interfaces and pin the line-up. The mean barriers are left null, as are those of each stack with no gap."}, "run_times": ["r²SCAN and HSE06 on the channel's crystal in our DFT code (8 atoms): 40 s on 16 vCPUs (AMD EPYC).", "melt, quench and vibrations of the glass with PET-MAD, 6 runs (118 atoms): 1,782 to 1,885 s each on 4 vCPUs (AMD EPYC).", "r²SCAN relaxation of the glass in our DFT code, 6 runs (118 atoms): 143 to 249 s each on 16 vCPUs (AMD EPYC, Intel Xeon).", "levels of the glass in our DFT code, once with HSE06 and twice with dielectric-dependent PBE0, 6 runs (118 atoms): 214 to 504 s each on 16 vCPUs (AMD EPYC, Intel Xeon).", "melt and quench of the insulator on the channel with PET-MAD, 10 runs (238 atoms): 566 to 3,839 s each on 16 vCPUs (AMD EPYC, Intel Xeon).", "r²SCAN relaxation of the stack in our DFT code, 10 runs (238 atoms): 177 to 350 s each on 16 vCPUs (AMD EPYC, Intel Xeon)."]}